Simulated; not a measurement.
{"formula": "Ca2TeO5", "space_group": "C2/c", "property": "refractive index and optical absorption", "method": {"name": "r²SCAN by independent particles, moved to HSE06's gap, without excitons, local fields, phonons or spin–orbit coupling", "program": "dft", "known_error": "In our tests on 54 crystals with direct gaps over 1.2 eV, it missed the refractive index measured below the gap by 3% on average, while Abbe numbers were about a quarter too high, and absorption near the edge was often only half the measured."}, "notes": ["If p, d or f levels of Te form a band edge, spin–orbit coupling mixes them, which can brighten a weak or forbidden transition, though not one that parity forbids, and can shrink the spread between polarisations.", "The remaining notes are on the crystal's structure and ground state.", "The gap in r²SCAN is typically 20 to 30% too narrow, by our tests."], "structure": {"cell": {"a": 11.067, "b": 5.427, "c": 7.504, "beta": 109.69}, "sites": [["Ca", "8f", 0.173, 0.4729, 0.3352], ["Te", "4a", 0, 0, 0], ["O", "4e", 0, 0.1249, 0.25], ["O", "8f", 0.1311, 0.2331, 0.0279], ["O", "8f", 0.1338, 0.2392, 0.6007]], "relaxed_in": "r²SCAN", "starting_structure": "a calculated one from the Alexandria database"}, "values": {"refractive_index_at_long_wavelengths": 1.83, "electronic_permittivity": 3.33, "refractive_index_at_589_nm": 1.85, "refractive_index_at_589_nm_by_polarisation": {"nearly perpendicular to the ab plane": 1.84, "along b": 1.85, "at 6° from a": 1.87}, "birefringence_at_long_wavelengths": 0.032, "birefringence_at_589_nm": 0.034, "abbe_number": 43, "onset_of_direct_absorption_at_1_per_μm_eV": 4.99, "onset_above_band_gap_eV": 0.75, "onset_of_direct_absorption_at_10_per_μm_eV": 5.56, "direct_absorption_at_589_nm_per_μm": 0, "efficiency_of_an_ideal_solar_cell_0.5_μm_thick_by_direct_absorption_percent": 0.0}, "ground_state": {"method": "r²SCAN", "program": "dft", "energy_above_hull_meV_per_atom": 8, "magnetic_order": "none"}, "notes_on_the_results": {"notes": ["Every transition is moved up by 1.11 eV, which makes the least direct gap 4.53 eV, as in HSE06. The band gap in HSE06 is 4.24 eV, and without phonons nothing is absorbed between the two.", "The transition across r²SCAN's least direct gap, at Γ, is forbidden or nearly so: its Kane energy 2|p|²/m is under 0.01 eV. The first transition at that point whose mean Kane energy is 1 eV or more lies 0.44 eV higher.", "Direct absorption that is under 1 per μm, but can still matter in a thick piece, begins at the least direct gap of 4.53 eV.", "Some polarisation reaches 1 per μm at 4.97 eV, and at 5.29 eV all of them do, a spread of 0.32 eV. The first polarisation lies at 30° from a and the last at 53° from c, 86° apart.", "Up to 12 eV, the mean ε₂, smoothed, has peaks of 1.6 at 6.8 eV and 7.3 at 10.4 eV.", "The onsets share the error of HSE06's gap. In our tests on crystals other than halides to which it gave 4 to 6 eV, HSE06 missed 14 measured band gaps by 0.4 eV on average, nearly always too narrow, and 28 edges of absorption by as much, either way.", "The remaining notes are on the crystal's structure and ground state.", "Another structure of this formula, one built by analogy with a form of Ca₂UO₅, in space group P2_1/c, lies 6 meV per atom below the crystal."]}, "run_times": {"this_property": ["HSE06 single point with band energies (16 atoms, 30 k-points, bands at 3 k-points): 19 s on 16 vCPUs (AMD EPYC).", "r²SCAN single point with independent-particle optics, 2 runs (16 atoms, 100 k-points): 12 s (1 k-point for the optics, 46 empty bands) and 4.7 min (67 empty bands) on 4 vCPUs (AMD EPYC).", "Together these used 25 vCPU-minutes."]}}